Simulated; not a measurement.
{"formula": "InGa2Sn", "space_group": "Pmmn", "property": "Bader charges", "method": {"name": "r²SCAN, with Bader's analysis of the density", "program": "our DFT code", "known_error": "In our tests on over 100 crystals, our DFT code's and VASP's mean charges of an element differed by 0.01 e in the median, and by about 0.3 e at most, in perchlorates, where our DFT code's match a calculation with all the electrons."}, "notes": ["A Bader charge is not an oxidation state: in a salt it's usually smaller, and in an alloy it also counts how the atoms share the space.", "Our own script averages the atoms' charges, and gives any maximum of the density on a bond between two like atoms of a non-metal or metalloid to those atoms.", "Electrons between the atoms, as in an electride, count as an atom's unless the density has a maximum there.", "The values leave out spin–orbit coupling.", "The remaining notes are on the crystal's structure and ground state.", "r²SCAN puts grey tin, the reference for Sn, about 0.1 eV per atom too far below white tin, the metal (against the real difference in Mehl et al., arXiv:2010.07168). So a metal's formation energy can be about 0.1 eV too high for each Sn atom, as our fit to measured intermetallics also finds, with a wide scatter. That changes its energy above the hull only where elemental Sn is a competing phase."], "caution": "The crystal's structure or ground state is in some doubt; see the notes after the results.", "structure": {"origin_choice": 2, "cell": {"a": 3.707, "b": 5.571, "c": 8.883}, "sites": [["In", "2a", 0.25, 0.25, -0.059], ["Ga", "2a", 0.25, 0.25, 0.4093], ["Ga", "2b", 0.25, 0.75, 0.8068], ["Sn", "2b", 0.25, 0.75, 0.3417]], "relaxed_in": "r²SCAN", "starting_structure": "a calculated one from the Alexandria database"}, "values": {"mean_charges_e": {"In": 0.12, "Ga": -0.06, "Sn": 0.01}, "mean_basin_volumes_Å3": {"In": 24.6, "Ga": 20.3, "Sn": 26.5}}, "ground_state": {"method": "r²SCAN", "program": "our DFT code", "energy_above_hull_meV_per_atom": 116, "magnetic_order": "none"}, "notes_on_the_results": {"notes": ["The remaining notes are on the crystal's structure and ground state.", "The crystal's relaxation moved far from the starting structure."]}, "run_times": {"this_property": ["Our DFT code, r²SCAN single point with Bader charges (8 atoms, 504 k-points): 39 s on 4 vCPUs (Intel Xeon)."]}}